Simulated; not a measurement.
{"formula": "SrH4P2O6", "space_group": "P-1", "property": "infrared spectrum", "method": {"name": "r²SCAN+rVV10, from the harmonic vibrations at Γ and the Born charges, with the response to a field in r²SCAN", "program": "dft", "known_error": "In our tests of r²SCAN on 200 measured infrared and Raman lines of 41 crystals, half of the frequencies were within 1.6% and nine in ten within 7%, soft ones worst, but no intensity was compared with a measurement."}, "notes": ["By symmetry, the optical modes are 39Ag, seen in Raman spectra alone; and 36Au, seen in infrared spectra alone.", "Only a few kinds of bond are examined in naming a mode's motion, so it may also stretch others.", "The lines are at their harmonic, transverse frequencies. Stability away from Γ wasn't calculated. Intensities are areas, averaged over directions and for a mole of the formula as it's written. A relative one has the largest as 100, and is null where symmetry forbids the line. Only the main shares of the kinetic energy are given.", "Harmonic stretches of bonds to H lie several per cent above the real ones.", "The remaining notes are on the crystal's structure and ground state.", "The gap in r²SCAN+rVV10 is typically 20 to 30% too narrow, by our tests."], "caution": "Some of these results are doubtful; see the notes after them.", "values": {"infrared_active_lines": 36, "strongest_line_cm-1": 3256, "its_intensity_km_per_mol": 2202, "total_intensity_km_per_mol": 9677, "highest_polar_longitudinal_frequency_cm-1": 3303, "lines": [{"frequency_cm-1": 78, "symmetry": "Ag", "relative_intensity": null, "raman_active": true, "kinetic_energy": "O 74%, P 20%", "motion": "shifts H₂PO₃ groups"}, {"frequency_cm-1": 97, "symmetry": "Ag", "relative_intensity": null, "raman_active": true, "kinetic_energy": "Sr 49%, O 45%"}, {"frequency_cm-1": 101, "symmetry": "Au", "relative_intensity": 1, "raman_active": false, "kinetic_energy": "O 65%, Sr 17%"}, {"frequency_cm-1": 104, "symmetry": "Ag", "relative_intensity": null, "raman_active": true, "kinetic_energy": "O 51%, Sr 34%"}, {"frequency_cm-1": 115, "symmetry": "Ag", "relative_intensity": null, "raman_active": true, "kinetic_energy": "Sr 53%, O 28%, P 18%"}, {"frequency_cm-1": 117, "symmetry": "Au", "relative_intensity": 0, "raman_active": false, "kinetic_energy": "O 62%, P 23%", "motion": "shifts H₂PO₃ groups"}, {"frequency_cm-1": 123, "symmetry": "Ag", "relative_intensity": null, "raman_active": true, "kinetic_energy": "Sr 41%, O 41%, P 16%"}, {"frequency_cm-1": 131, "symmetry": "Au", "relative_intensity": 0, "raman_active": false, "kinetic_energy": "O 57%, P 26%", "motion": "shifts H₂PO₃ groups"}, {"frequency_cm-1": 137, "symmetry": "Ag", "relative_intensity": null, "raman_active": true, "kinetic_energy": "O 73%, P 17%"}, {"frequency_cm-1": 144, "symmetry": "Ag", "relative_intensity": null, "raman_active": true, "kinetic_energy": "O 64%, P 26%"}, {"frequency_cm-1": 145, "symmetry": "Ag", "relative_intensity": null, "raman_active": true, "kinetic_energy": "O 69%, P 20%"}, {"frequency_cm-1": 150, "symmetry": "Au", "relative_intensity": 1, "raman_active": false, "kinetic_energy": "O 76%"}, {"frequency_cm-1": 153, "symmetry": "Au", "relative_intensity": 2, "raman_active": false, "kinetic_energy": "O 84%", "motion": "turns H₂PO₃ groups"}, {"frequency_cm-1": 160, "symmetry": "Au", "relative_intensity": 3, "raman_active": false, "kinetic_energy": "Sr 47%, O 32%, P 19%"}, {"frequency_cm-1": 164, "symmetry": "Ag", "relative_intensity": null, "raman_active": true, "kinetic_energy": "O 64%, Sr 18%, P 17%"}, {"frequency_cm-1": 166, "symmetry": "Au", "relative_intensity": 3, "raman_active": false, "kinetic_energy": "O 81%", "motion": "turns H₂PO₃ groups"}, {"frequency_cm-1": 173, "symmetry": "Ag", "relative_intensity": null, "raman_active": true, "kinetic_energy": "O 79%", "motion": "turns H₂PO₃ groups"}, {"frequency_cm-1": 186, "symmetry": "Ag", "relative_intensity": null, "raman_active": true, "kinetic_energy": "O 68%, P 15%"}, {"frequency_cm-1": 189, "symmetry": "Au", "relative_intensity": 0, "raman_active": false, "kinetic_energy": "O 82%", "motion": "turns H₂PO₃ groups"}, {"frequency_cm-1": 196, "symmetry": "Ag", "relative_intensity": null, "raman_active": true, "kinetic_energy": "O 58%, P 31%", "motion": "shifts H₂PO₃ groups"}, {"frequency_cm-1": 204, "symmetry": "Au", "relative_intensity": 3, "raman_active": false, "kinetic_energy": "O 48%, Sr 36%"}, {"frequency_cm-1": 217, "symmetry": "Ag", "relative_intensity": null, "raman_active": true, "kinetic_energy": "O 46%, Sr 31%, P 20%"}, {"frequency_cm-1": 219, "symmetry": "Au", "relative_intensity": 5, "raman_active": false, "kinetic_energy": "O 48%, Sr 29%, P 21%"}, {"frequency_cm-1": 229, "symmetry": "Au", "relative_intensity": 3, "raman_active": false, "kinetic_energy": "O 84%", "motion": "turns H₂PO₃ groups"}, {"frequency_cm-1": 236, "symmetry": "Ag", "relative_intensity": null, "raman_active": true, "kinetic_energy": "O 63%, P 19%", "motion": "turns H₂PO₃ groups"}, {"frequency_cm-1": 247, "symmetry": "Ag", "relative_intensity": null, "raman_active": true, "kinetic_energy": "O 82%", "motion": "turns H₂PO₃ groups"}, {"frequency_cm-1": 257, "symmetry": "Au", "relative_intensity": 1, "raman_active": false, "kinetic_energy": "O 73%", "motion": "turns H₂PO₃ groups"}, {"frequency_cm-1": 423, "symmetry": "Au", "relative_intensity": 0, "raman_active": false, "kinetic_energy": "O 81%", "motion": "bends H₂PO₃ groups"}, {"frequency_cm-1": 433, "symmetry": "Ag", "relative_intensity": null, "raman_active": true, "kinetic_energy": "O 79%", "motion": "bends H₂PO₃ groups"}, {"frequency_cm-1": 434, "symmetry": "Ag", "relative_intensity": null, "raman_active": true, "kinetic_energy": "O 80%", "motion": "bends H₂PO₃ groups"}, {"frequency_cm-1": 453, "symmetry": "Au", "relative_intensity": 5, "raman_active": false, "kinetic_energy": "O 80%", "motion": "bends H₂PO₃ groups"}, {"frequency_cm-1": 455, "symmetry": "Ag", "relative_intensity": null, "raman_active": true, "kinetic_energy": "O 84%", "motion": "bends H₂PO₃ groups"}, {"frequency_cm-1": 463, "symmetry": "Ag", "relative_intensity": null, "raman_active": true, "kinetic_energy": "O 80%, P 16%", "motion": "bends H₂PO₃ groups"}, {"frequency_cm-1": 465, "symmetry": "Au", "relative_intensity": 4, "raman_active": false, "kinetic_energy": "O 81%", "motion": "bends H₂PO₃ groups"}, {"frequency_cm-1": 473, "symmetry": "Au", "relative_intensity": 3, "raman_active": false, "kinetic_energy": "O 81%, P 16%", "motion": "bends H₂PO₃ groups"}, {"frequency_cm-1": 536, "symmetry": "Au", "relative_intensity": 13, "raman_active": false, "kinetic_energy": "O 55%, P 43%", "motion": "bends H₂PO₃ groups"}, {"frequency_cm-1": 537, "symmetry": "Ag", "relative_intensity": null, "raman_active": true, "kinetic_energy": "O 58%, P 40%", "motion": "bends H₂PO₃ groups"}, {"frequency_cm-1": 550, "symmetry": "Au", "relative_intensity": 4, "raman_active": false, "kinetic_energy": "O 58%, P 39%", "motion": "bends H₂PO₃ groups"}, {"frequency_cm-1": 560, "symmetry": "Ag", "relative_intensity": null, "raman_active": true, "kinetic_energy": "O 57%, P 40%", "motion": "bends H₂PO₃ groups"}, {"frequency_cm-1": 722, "symmetry": "Au", "relative_intensity": 14, "raman_active": false, "kinetic_energy": "H 94%", "motion": "bends H₂PO₃ groups"}, {"frequency_cm-1": 758, "symmetry": "Ag", "relative_intensity": null, "raman_active": true, "kinetic_energy": "H 89%", "motion": "bends H₂PO₃ groups"}, {"frequency_cm-1": 833, "symmetry": "Ag", "relative_intensity": null, "raman_active": true, "kinetic_energy": "H 93%", "motion": "bends H₂PO₃ groups"}, {"frequency_cm-1": 852, "symmetry": "Au", "relative_intensity": 5, "raman_active": false, "kinetic_energy": "H 88%", "motion": "bends H₂PO₃ groups"}, {"frequency_cm-1": 883, "symmetry": "Au", "relative_intensity": 15, "raman_active": false, "kinetic_energy": "O 66%, P 25%", "motion": "stretches P–O"}, {"frequency_cm-1": 888, "symmetry": "Ag", "relative_intensity": null, "raman_active": true, "kinetic_energy": "O 66%, P 27%", "motion": "stretches P–O"}, {"frequency_cm-1": 912, "symmetry": "Au", "relative_intensity": 10, "raman_active": false, "kinetic_energy": "O 75%, P 23%", "motion": "stretches P–O"}, {"frequency_cm-1": 930, "symmetry": "Ag", "relative_intensity": null, "raman_active": true, "kinetic_energy": "O 73%, P 22%", "motion": "stretches P–O"}, {"frequency_cm-1": 999, "symmetry": "Au", "relative_intensity": 3, "raman_active": false, "kinetic_energy": "H 92%", "motion": "bends H₂PO₃ groups"}, {"frequency_cm-1": 1005, "symmetry": "Ag", "relative_intensity": null, "raman_active": true, "kinetic_energy": "H 90%", "motion": "bends H₂PO₃ groups"}, {"frequency_cm-1": 1007, "symmetry": "Au", "relative_intensity": 3, "raman_active": false, "kinetic_energy": "H 90%", "motion": "bends H₂PO₃ groups"}, {"frequency_cm-1": 1010, "symmetry": "Ag", "relative_intensity": null, "raman_active": true, "kinetic_energy": "H 76%, O 15%", "motion": "bends H₂PO₃ groups"}, {"frequency_cm-1": 1015, "symmetry": "Ag", "relative_intensity": null, "raman_active": true, "kinetic_energy": "H 57%, O 27%, P 15%", "motion": "bends H₂PO₃ groups"}, {"frequency_cm-1": 1021, "symmetry": "Au", "relative_intensity": 3, "raman_active": false, "kinetic_energy": "H 79%, O 17%", "motion": "bends H₂PO₃ groups"}, {"frequency_cm-1": 1027, "symmetry": "Ag", "relative_intensity": null, "raman_active": true, "kinetic_energy": "H 51%, O 36%", "motion": "bends H₂PO₃ groups"}, {"frequency_cm-1": 1032, "symmetry": "Au", "relative_intensity": 3, "raman_active": false, "kinetic_energy": "H 90%", "motion": "bends H₂PO₃ groups"}, {"frequency_cm-1": 1037, "symmetry": "Ag", "relative_intensity": null, "raman_active": true, "kinetic_energy": "H 93%", "motion": "bends H₂PO₃ groups"}, {"frequency_cm-1": 1050, "symmetry": "Au", "relative_intensity": 20, "raman_active": false, "kinetic_energy": "O 51%, P 26%, H 22%", "motion": "stretches P–O symmetrically"}, {"frequency_cm-1": 1094, "symmetry": "Ag", "relative_intensity": null, "raman_active": true, "kinetic_energy": "O 73%, P 23%", "motion": "stretches P–O symmetrically"}, {"frequency_cm-1": 1095, "symmetry": "Au", "relative_intensity": 21, "raman_active": false, "kinetic_energy": "O 69%, P 24%", "motion": "stretches P–O symmetrically"}, {"frequency_cm-1": 1128, "symmetry": "Au", "relative_intensity": 6, "raman_active": false, "kinetic_energy": "H 60%, O 29%", "motion": "bends H₂PO₃ groups"}, {"frequency_cm-1": 1136, "symmetry": "Ag", "relative_intensity": null, "raman_active": true, "kinetic_energy": "H 46%, O 41%"}, {"frequency_cm-1": 1162, "symmetry": "Au", "relative_intensity": 47, "raman_active": false, "kinetic_energy": "O 54%, P 37%", "motion": "stretches P–O antisymmetrically"}, {"frequency_cm-1": 1177, "symmetry": "Au", "relative_intensity": 15, "raman_active": false, "kinetic_energy": "O 41%, P 36%, H 23%", "motion": "stretches P–O antisymmetrically"}, {"frequency_cm-1": 1191, "symmetry": "Ag", "relative_intensity": null, "raman_active": true, "kinetic_energy": "O 52%, P 37%", "motion": "stretches P–O antisymmetrically"}, {"frequency_cm-1": 1220, "symmetry": "Ag", "relative_intensity": null, "raman_active": true, "kinetic_energy": "H 40%, P 30%, O 30%", "motion": "stretches P–O antisymmetrically"}, {"frequency_cm-1": 1256, "symmetry": "Ag", "relative_intensity": null, "raman_active": true, "kinetic_energy": "H 86%", "motion": "bends H₂PO₃ groups"}, {"frequency_cm-1": 1258, "symmetry": "Au", "relative_intensity": 13, "raman_active": false, "kinetic_energy": "H 85%", "motion": "bends H₂PO₃ groups"}, {"frequency_cm-1": 2481, "symmetry": "Au", "relative_intensity": 10, "raman_active": false, "kinetic_energy": "H 97%", "motion": "stretches P–H"}, {"frequency_cm-1": 2486, "symmetry": "Ag", "relative_intensity": null, "raman_active": true, "kinetic_energy": "H 97%", "motion": "stretches P–H"}, {"frequency_cm-1": 2492, "symmetry": "Au", "relative_intensity": 3, "raman_active": false, "kinetic_energy": "H 97%", "motion": "stretches P–H"}, {"frequency_cm-1": 2497, "symmetry": "Ag", "relative_intensity": null, "raman_active": true, "kinetic_energy": "H 97%", "motion": "stretches P–H"}, {"frequency_cm-1": 3029, "symmetry": "Au", "relative_intensity": 97, "raman_active": false, "kinetic_energy": "H 93%", "motion": "stretches O–H"}, {"frequency_cm-1": 3034, "symmetry": "Ag", "relative_intensity": null, "raman_active": true, "kinetic_energy": "H 93%", "motion": "stretches O–H"}, {"frequency_cm-1": 3204, "symmetry": "Ag", "relative_intensity": null, "raman_active": true, "kinetic_energy": "H 94%", "motion": "stretches O–H"}, {"frequency_cm-1": 3256, "symmetry": "Au", "relative_intensity": 100, "raman_active": false, "kinetic_energy": "H 94%", "motion": "stretches O–H"}]}, "structure": {"cell": {"a": 5.801, "b": 7.171, "c": 7.777, "alpha": 96.42, "beta": 104.84, "gamma": 107.02}, "sites": [["Sr", "2i", 0.1649, 0.2872, 0.4588], ["H", "2i", 0.0895, 0.7305, 0.0809], ["H", "2i", 0.2668, 0.0328, 0.942], ["H", "2i", 0.3481, 0.6045, 0.9469], ["H", "2i", 0.4397, 0.0503, 0.7099], ["P", "2i", 0.1735, 0.7623, 0.2708], ["P", "2i", 0.4511, 0.7259, 0.8377], ["O", "2i", 0.0736, 0.5717, 0.3326], ["O", "2i", 0.0978, 0.928, 0.3506], ["O", "2i", 0.275, 0.1395, 0.0386], ["O", "2i", 0.2891, 0.8567, 0.7847], ["O", "2i", 0.4734, 0.82, 0.3193], ["O", "2i", 0.4862, 0.6018, 0.6842]], "relaxed_in": "r²SCAN+rVV10", "starting_structure": "a measured one from the Crystallography Open Database"}, "ground_state": {"method": "r²SCAN+rVV10", "program": "dft", "energy_above_hull_meV_per_atom": 5, "magnetic_order": "none"}, "notes_on_the_results": {"notes": ["The second strongest line, at 3029 cm⁻¹, is 97% as strong as the strongest, so a small error could make them change places.", "The Born charges, as means over directions and each element's atoms, are 2.56 for Sr, 0.25 for H, 2.76 for P and −1.52 for O. A line's dipole needn't follow from the mean Born charges, since their principal values run from −0.35 to 1.56 for H, from 2.03 to 3.32 for P and from −2.39 to −0.83 for O."]}, "run_times": {"this_property": ["r²SCAN+rVV10 finite-difference Γ-point phonons with their ground state (26 atoms, 36 k-points): 4.5 min on 16 vCPUs (AMD EPYC).", "r²SCAN DFPT permittivity and Born charges with their ground state (26 atoms, 36 k-points, further k-points of its own for the field's response): 13 s on 16 vCPUs (AMD EPYC).", "Together these used 76 vCPU-minutes."]}}